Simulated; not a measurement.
{"property": "binding energies and charge levels of a defect pair", "host": "rhombohedral LaAlO₃", "formula": "LaAlO3", "space_group": "R-3c", "defect": "Mg on a site of Al next to Sr on a site of La", "symbol": "Mg_Al–Sr_La", "method": "The defects' values and the gaps are calculated by DFT, and not measured. The main ones are the hybrid HSE06's, with PBE0's and r²SCAN's beside them where those were obtained. The program is the DFT code, a plane-wave PAW code, at 420 eV, with one mean-value k-point in each supercell. In every functional the cell is held at r²SCAN's lattice, and the host's sites and the distances between them are r²SCAN's. At each charge r²SCAN relaxed many starts in the small cell (sites, bonds made or broken, spins and random moves), and the best of those in the main cell. HSE06 then relaxed the best few at the charges that might be stable, with further starts where a carrier might settle on one atom. PBE0, whose gap is wider, relaxed HSE06's lowest states again. Charged cells have Kumagai and Oba's correction (Phys. Rev. B 89, 195205), by our own code, with the static permittivity. Band edges are the perfect crystal's in the same functional, a hybrid's from a coarse mesh plus r²SCAN's change to a fine one, and they aren't shifted to the measured gap. A hybrid's band edges have the atoms where its own relaxed perfect supercell has them. As a check of the size, r²SCAN's lowest structures were relaxed again in the large cell. There is no spin–orbit coupling, dispersion term or vibrational energy. Each run's spin is collinear and fixed. Open shells with no net spin were tried only on dangling bonds in a covalent crystal, or where some moments had turned over by themselves. Holes on separate anions were mostly tried only with parallel spins, so their net spin is undecided.", "known_error": "Against 60 measured levels of pairs, most of them in Si and none a deep one in an oxide, this method's HSE06 missed by 0.09 eV on average and by at most 0.42, so close levels or spins may be in the wrong order, and 14 of the 60 came out metastable or at or beyond a band's edge. Against 18 measured binding energies HSE06 missed by 0.21 eV on average and by at most 0.74, nearly always binding too strongly. Other functionals' values weren't checked against measurements. Levels in wide-gap oxides and nitrides are probably less sure, since they move with the share of exact exchange. The large cell moved about 95% of r²SCAN's levels and bindings by 0.09 eV or less, though it tends to move a layered host's further. Searching 61 defects again, with three times the random moves, found a lower state in HSE06 for 5 of them, by 0.2 to 0.5 eV, and at 7 of 183 stable charges.", "definitions": "The two parts are nearest neighbours of their kinds of site, and an interstitial lies beside its partner or on an atom beside it. A binding energy is the separate parts' energy less the pair's, so it's positive where they attract. At a fixed charge the parts share it in the cheapest way that their counted states allow, which may leave a hole (h⁺) or an electron (e⁻) to the crystal. At a given Fermi level each has its own stable charge, and electrons come and go at that level. A neutral defect is the lowest of its neutral state and its charged ones with their carriers given to the crystal, at the band's edge or self-trapped. Each charge has the lowest sites, shape and spin that were found for it, so a level may join states on unlike sites. Levels are thermodynamic. Stable charges, structures and unlabelled values are HSE06's. A level at or just beyond an edge is of a localised state, and may lie inside the real gap, above all where HSE06's is too narrow. Another functional's values are for the same charges, from its own valence band, and may lie outside its own gap. They're left out where no such state was obtained in it, or its lowest isn't counted. A state isn't counted if a carrier has over 30% of its weight spread on the far half of the atoms, so shallow, hydrogen-like levels are missing, and such a donor or acceptor shows as charged across the gap. Nor is one in which the host breaks down at an extreme charge, by joining its anions with more holes than the parts bring or by further atoms leaving their sites, though most that have a milder charge's shape do count, as do most pairs with v_O at +2. Such states weren't searched in full. A state's energy is its cell's less the perfect cell's, with its electrons exchanged at the valence band's top and no reservoir for its atoms. Its nearest atoms are in Å from its middle. An atom's moment is the spin in its share of the cell, which can be a neighbour's dangling bond's. A small v is a vacancy.", "notes_with_values_in_HSE06_unless_they_name_another_method": ["Some of these results are doubtful; see the notes after them."], "band_gap_eV": {"HSE06": 5.46, "PBE0": 6.2, "r2SCAN": 4.4}, "binding_energies": {"at_fixed_charge": [{"reaction": "Mg_Al(+2) + Sr_La(0) → Mg_Al–Sr_La(+2)", "binding_eV": {"HSE06": 0.44, "PBE0": 0.45}}, {"reaction": "Mg_Al(+1) + Sr_La(0) → Mg_Al–Sr_La(+1)", "binding_eV": {"HSE06": 0.44, "PBE0": 0.46}}, {"reaction": "Mg_Al(0) + Sr_La(0) → Mg_Al–Sr_La(0)", "binding_eV": {"HSE06": 0.47, "PBE0": 0.49}}, {"reaction": "Mg_Al(-1) + Sr_La(-1) → Mg_Al–Sr_La(-2)", "binding_eV": {"HSE06": -0.13, "PBE0": -0.13, "r2SCAN": -0.14, "r2SCAN_in_the_large_cell": -0.14}}], "by_fermi_level_in_HSE06": [{"fermi_level": "the valence band's top", "reaction": "Mg_Al(+2) + Sr_La(+1) + e⁻ → Mg_Al–Sr_La(+2)", "binding_eV": {"HSE06": 0.33}}, {"fermi_level": "mid-gap", "reaction": "Mg_Al(-1) + Sr_La(-1) → Mg_Al–Sr_La(-2)", "binding_eV": {"HSE06": -0.13}}, {"fermi_level": "the conduction band's bottom", "reaction": "Mg_Al(-1) + Sr_La(-1) → Mg_Al–Sr_La(-2)", "binding_eV": {"HSE06": -0.13}}], "between_neutral_defects_in_HSE06": {"binding_eV": {"HSE06": 0.47}, "with_their_carriers_in_the_crystal": []}}, "stable_charges_in_HSE06": [2, 1, 0, -2], "charge_transition_levels": [{"transition": "(+2/+1)", "above_valence_band_eV": {"HSE06": 0.12, "PBE0": 0.49}, "below_conduction_band_in_HSE06_eV": 5.34}, {"transition": "(+1/0)", "above_valence_band_eV": {"HSE06": 0.18, "PBE0": 0.55}, "below_conduction_band_in_HSE06_eV": 5.28}, {"transition": "(0/-2)", "above_valence_band_eV": {"HSE06": 0.56, "PBE0": 0.93, "r2SCAN": -0.3, "r2SCAN_in_the_large_cell": -0.29}, "below_conduction_band_in_HSE06_eV": 4.91}], "levels_of_metastable_charges_between": [{"transition": "(0/-1)", "above_valence_band_eV": {"HSE06": 0.62}, "below_conduction_band_in_HSE06_eV": 4.84}, {"transition": "(-1/-2)", "above_valence_band_eV": {"HSE06": 0.49}, "below_conduction_band_in_HSE06_eV": 4.97}], "parts_alone": {"Mg_Al": {"stable_charges_in_HSE06": [2, 1, 0, -1], "charge_transition_levels": [{"transition": "(+2/+1)", "above_valence_band_eV": {"HSE06": 0.13, "PBE0": 0.5}, "below_conduction_band_in_HSE06_eV": 5.34}, {"transition": "(+1/0)", "above_valence_band_eV": {"HSE06": 0.21, "PBE0": 0.58}, "below_conduction_band_in_HSE06_eV": 5.25}, {"transition": "(0/-1)", "above_valence_band_eV": {"HSE06": 0.3, "PBE0": 0.67}, "below_conduction_band_in_HSE06_eV": 5.17}]}, "Sr_La": {"stable_charges_in_HSE06": [1, 0, -1], "charge_transition_levels": [{"transition": "(+1/0)", "above_valence_band_eV": {"HSE06": 0.11, "PBE0": 0.47}, "below_conduction_band_in_HSE06_eV": 5.36}, {"transition": "(0/-1)", "above_valence_band_eV": {"HSE06": 0.22, "PBE0": 0.58}, "below_conduction_band_in_HSE06_eV": 5.24}]}}, "states": [{"method": "HSE06", "charge": 2, "stable_for_fermi_levels_eV": [0.0, 0.12], "net_spin_μB": 2, "structure": "One Sr lies on a 12-fold site of La, with 12 O at 2.55 to 3.04 Å. One Mg lies on a 6-fold site of Al, with 6 O at 1.94 to 2.26 Å. Those two atoms are 3.47 Å apart. Of the host's other atoms, these have drawn together: O–O from 2.68 to 1.48 Å. Its largest moments, in μB, are 0.61 on O, 0.48 on O and 0.12 on O.", "energy_eV": {"HSE06": 1329.528}, "of_which_Kumagai_Oba_correction_eV": 0.101, "nearest_atoms": ["Sr -1.40 -0.83 -0.59", "Mg 1.40 0.83 0.59", "O 1.57 2.34 1.80", "O -0.01 1.66 -0.49", "O 2.63 -0.31 1.62", "O 2.85 1.63 -0.53", "O -0.06 -0.06 1.64", "O 1.61 -0.75 -1.01", "O -2.67 -3.04 -0.46", "O -2.76 -1.49 -2.72", "O -2.66 -0.15 1.62", "O -2.70 1.46 -0.56", "O -1.19 0.74 -2.73", "O -0.06 -1.83 -2.77", "O -4.20 -0.80 -0.53", "O 0.05 -3.24 -0.49", "O -1.17 -2.45 1.77", "Al -4.02 -2.36 -1.60", "Al -1.34 -0.83 -3.79", "La 1.28 3.87 -0.49", "Al -4.00 0.74 0.57", "La 4.07 2.30 1.74", "Al -1.36 2.28 -1.60", "Al -1.35 -3.91 0.59", "La 1.36 0.80 3.90", "La -1.35 2.32 1.68"], "next_state_found": {"method": "HSE06", "higher_by_eV": {"HSE06": 0.04}, "net_spin_μB": 2, "structure": "One Sr lies on a 12-fold site of La, with 12 O at 2.54 to 2.95 Å. One Mg lies on a 6-fold site of Al, with 6 O at 1.93 to 2.20 Å. Those two atoms are 3.48 Å apart. Of the host's other atoms, these have drawn together: O–O from 2.68 to 1.49 Å. Of the host's other atoms, these have drawn apart: Al–O from 1.90 to 2.60 Å. Its largest moments, in μB, are 0.63 on O and 0.37 on O."}}, {"method": "HSE06", "charge": 1, "stable_for_fermi_levels_eV": [0.12, 0.18], "net_spin_μB": 1, "structure": "One Sr lies on a 12-fold site of La, with 12 O at 2.54 to 2.90 Å. One Mg lies on a 6-fold site of Al, with 6 O at 1.94 to 2.21 Å. Those two atoms are 3.46 Å apart. Of the host's other atoms, these have drawn together: O–O from 2.68 to 1.49 Å. Of the host's other atoms, these have drawn apart: Al–O from 1.90 to 2.59 Å. Its largest moments, in μB, are 0.62 on O and 0.14 on O.", "energy_eV": {"HSE06": 1329.65}, "of_which_Kumagai_Oba_correction_eV": 0.009, "nearest_atoms": ["Sr -1.41 -0.82 -0.57", "Mg 1.41 0.82 0.57", "O 2.88 1.42 -0.54", "O 1.56 2.36 1.79", "O 0.01 1.71 -0.49", "O 2.57 -0.31 1.72", "O -0.08 -0.03 1.65", "O 1.45 -0.82 -0.91", "O -2.65 -3.03 -0.47", "O -2.67 1.46 -0.52", "O -2.78 -1.46 -2.71", "O -1.18 0.75 -2.70", "O -2.67 -0.14 1.66", "O -0.09 -1.86 -2.75", "O -4.20 -0.79 -0.49", "O -1.17 -2.43 1.78", "O 0.06 -3.29 -0.46", "Al -1.34 -0.82 -3.77", "Al -4.02 -2.35 -1.58", "La 1.36 3.86 -0.46", "La 4.04 2.33 1.69", "Al -4.00 0.76 0.59", "Al -1.36 2.30 -1.58", "La 4.10 -0.78 -0.40", "Al -1.35 -3.91 0.62", "La 1.26 0.95 -2.73"], "next_state_found": {"method": "HSE06", "higher_by_eV": {"HSE06": 0.32}, "net_spin_μB": 3, "structure": "One Mg lies on a 6-fold site of Al, with 6 O at 1.98 to 2.08 Å. One Sr lies on a 12-fold site of La, with 12 O at 2.51 to 3.00 Å. Those two atoms are 3.40 Å apart. Its largest moments, in μB, are 0.59 on O, 0.43 on O, 0.39 on O and 0.22 on O."}}, {"method": "HSE06", "charge": 0, "stable_for_fermi_levels_eV": [0.18, 0.56], "net_spin_μB": 0, "structure": "One Sr lies on a 12-fold site of La, with 12 O at 2.56 to 2.92 Å. One Mg lies on a 6-fold site of Al, with 6 O at 1.97 to 2.20 Å. Those two atoms are 3.39 Å apart. Of the host's other atoms, these have drawn together: O–O from 2.68 to 1.49 Å. Of the host's other atoms, these have drawn apart: Al–O from 1.90 to 2.61 Å.", "energy_eV": {"HSE06": 1329.834}, "of_which_Kumagai_Oba_correction_eV": 0, "nearest_atoms": ["Sr -1.39 -0.80 -0.55", "Mg 1.39 0.80 0.55", "O 1.58 2.37 1.71", "O 2.88 1.41 -0.59", "O 0.06 1.74 -0.59", "O -0.09 0.04 1.64", "O 2.65 -0.30 1.65", "O 1.44 -0.83 -0.94", "O -2.64 -3.03 -0.53", "O -2.64 1.44 -0.54", "O -2.79 -1.44 -2.75", "O -1.19 0.76 -2.76", "O -2.79 -0.16 1.68", "O -1.17 -2.41 1.70", "O -0.09 -1.85 -2.78", "O -4.21 -0.80 -0.54", "O 0.07 -3.31 -0.51", "La 1.36 3.85 -0.50", "Al -4.02 -2.35 -1.62", "Al -4.01 0.75 0.56", "La 1.33 0.75 3.79", "La 4.03 2.31 1.64", "La -1.31 2.24 1.62", "Al -1.34 -0.82 -3.81", "Al -1.34 -0.82 2.72", "La 4.10 -0.77 -0.43"], "next_state_found": {"method": "HSE06", "higher_by_eV": {"HSE06": 0.04}, "net_spin_μB": 0, "structure": "One Mg lies on a 6-fold site of Al, with 5 O at 1.94 to 2.00 Å. One Sr lies on a 12-fold site of La, with 11 O at 2.36 to 3.00 Å. Those two atoms are 3.46 Å apart. Of the host's other atoms, these have drawn together: O–O from 2.68 to 1.49 Å."}}, {"method": "HSE06", "charge": -1, "stable_for_fermi_levels_eV": null, "net_spin_μB": 1, "structure": "One Mg lies on a 6-fold site of Al, with 6 O at 1.98 to 2.07 Å. One Sr lies on a 12-fold site of La, with 12 O at 2.52 to 3.00 Å. Those two atoms are 3.32 Å apart. Its largest moments, in μB, are 0.54 on O and 0.32 on O.", "energy_eV": {"HSE06": 1330.455}, "of_which_Kumagai_Oba_correction_eV": 0.129}, {"method": "HSE06", "charge": -2, "stable_for_fermi_levels_eV": [0.56, 5.46], "net_spin_μB": 0, "structure": "One Mg lies on a 6-fold site of Al, with 6 O at 1.99 to 2.01 Å. One Sr lies on a 12-fold site of La, with 12 O at 2.54 to 2.92 Å. Those two atoms are 3.26 Å apart.", "energy_eV": {"HSE06": 1330.95}, "of_which_Kumagai_Oba_correction_eV": 0.377, "nearest_atoms": ["Mg 1.33 0.77 0.54", "Sr -1.33 -0.77 -0.54", "O 1.21 -0.87 -0.59", "O -0.16 0.17 1.74", "O 0.05 1.79 -0.62", "O 2.63 -0.22 1.71", "O 1.57 2.41 1.67", "O 2.87 1.40 -0.59", "O -2.63 1.44 -0.55", "O -2.62 -3.00 -0.56", "O -1.17 -2.35 1.66", "O -1.17 0.80 -2.79", "O -2.80 -1.40 -2.77", "O -0.08 -1.74 -2.79", "O -2.84 -0.15 1.70", "O -4.23 -0.78 -0.54", "O 0.09 -3.32 -0.57", "La 1.32 0.76 -2.67", "La 1.32 -2.29 1.59", "La 1.33 0.77 3.77", "La -1.33 2.29 1.60", "La 3.98 -0.77 -0.54", "La 1.34 3.85 -0.54", "La 4.00 2.32 1.62", "Al -1.36 -0.78 2.73", "Al -1.34 -0.78 -3.82"]}], "search": {"charges_tried": [-4, -3, -2, -1, 0, 1, 2], "r2SCAN_relaxations_in_the_small_cell": 252, "r2SCAN_relaxations_in_the_main_cell": 19, "HSE06_relaxations": 34}, "host_crystal": {"lattice": "relaxed in r²SCAN", "primitive_cell_Å": ["-2.6840 1.5496 4.3700", "-2.6840 -1.5496 -4.3700", "0.0000 -3.0992 4.3700"], "atoms_Å": ["La -2.6840 -1.5496 -1.0925", "La -2.6840 -1.5496 5.4625", "Al 0.0000 0.0000 0.0000", "Al -2.6840 -1.5496 2.1850", "O -2.8458 0.0000 3.2775", "O -2.5221 -3.0992 1.0925", "O -3.9450 -2.4646 3.2775", "O -1.4229 -0.6346 1.0925", "O -1.2610 -2.1842 3.2775", "O -4.1069 -0.9150 1.0925"], "static_permittivity_in_r2SCAN_xx_yy_zz": [25.7, 25.7, 28.8], "supercells": {"small": {"atoms": 80, "nearest_image_Å": 10.7}, "main": {"atoms": 160, "nearest_image_Å": 13.1, "matrix": [[-1, 1, -1], [-1, 1, 3], [3, 1, -1]], "k_point": [0.23, -0.23, -0.25]}, "large": {"atoms": 330, "nearest_image_Å": 16.1}}}, "notes_on_the_results": {"notes_with_values_in_HSE06_unless_they_name_another_method": ["Mg_Al–Sr_La(+2) has more bonds between the host's anions than at -2, so its further holes may be held by the rearranged host as much as by the defect.", "Mg_Al–Sr_La(+1) has more bonds between the host's anions than at -2, so its further holes may be held by the rearranged host as much as by the defect.", "The search of Mg_Al–Sr_La went no further than +2, though its parts alone reach +3 in all, so near the valence band a level may be missing and the binding too weak."]}, "run_times": ["search of many r²SCAN relaxations, four at a time, in the small cell, 9 runs (80 atoms): 502 to 1,428 s each on 16 vCPUs (AMD EPYC).", "r²SCAN relaxation, in the main cell, 20 runs: 46 to 585 s each on 8 vCPUs (AMD EPYC, Intel Xeon).", "HSE06 band edges, in the primitive cell (10 atoms): 12 s on 32 vCPUs (AMD EPYC).", "r²SCAN band edges, in the primitive cell, 2 runs (10 atoms): 6 to 11 s each on 32 vCPUs (AMD EPYC).", "HSE06 relaxation, in the main cell, 35 runs: 6 to 46 s each on one H100.", "r²SCAN relaxation, in the large cell, 3 runs: 5 to 10 s each on one H100.", "PBE0 relaxation, in the main cell, 5 runs: 6 to 18 s each on one H100.", "PBE0 band edges, in the primitive cell (10 atoms): 12 s on 32 vCPUs (AMD EPYC).", "HSE06 band edges, in the primitive cell (10 atoms): 35 s on 16 vCPUs (Intel Xeon).", "PBE0 band edges, in the primitive cell (10 atoms): 26 s on 16 vCPUs (Intel Xeon)."]}